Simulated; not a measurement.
{"formula": "Ta5VMo4", "space_group": "P4/mmm", "property": "relaxed structure and formation energy", "method": {"name": "r²SCAN", "program": "dft", "known_error": "On magnetic metals in our tests, it missed measured formation enthalpies by 0.08 eV per atom and volumes by 2% on average. Its competing phases and elements may have used any of our builds. Put on one zero, their energies agreed within 0.13 meV per atom in nine of ten, but about one magnetic run in fifty ended in another state."}, "notes": ["A learned potential took the relaxation's first steps, and DFT finished it. No distortion of lower symmetry was looked for, except any that an order of spins or orbitals brings, so the crystal may be unstable against one.", "The values with spin–orbit coupling rest on a further run, with no atom moved and the spins started along c. All the others leave it out.", "The hull is built from a list of measured and predicted phases of these elements, in the same method. Most of those were relaxed by a learned potential and then loosely by DFT, which in a few left the potential's cell as it was.", "In our tests the cohesive energies of 22 transition metals missed by 0.4 eV per atom on average, and a compound carries its elements' errors in proportion.", "The states at the Fermi level are averaged over about 0.1 eV.", "A label such as Ta1 counts that element's sites, in the structure's order.", "The formation energy is relative to bcc Ta, bcc V and bcc Mo.", "Our list of phases has no other structure of this formula, so none was compared.", "r²SCAN can give a metal moments that are too large, or that the real one lacks, and can choose the wrong order."], "structure": {"cell": {"a": 3.219, "c": 16.007}, "sites": [["Ta", "1a", 0, 0, 0], ["Ta", "2g", 0, 0, 0.2006], ["Ta", "2g", 0, 0, 0.3994], ["V", "1d", 0.5, 0.5, 0.5], ["Mo", "2h", 0.5, 0.5, 0.1004], ["Mo", "2h", 0.5, 0.5, 0.3024]], "relaxed_in": "r²SCAN", "before_relaxation": {"source": "a calculated one from the Alexandria database", "space_group": "P4/mmm", "cell": {"a": 3.223, "c": 16.076}, "sites": [["Ta", "1a", 0, 0, 0], ["Ta", "2g", 0, 0, 0.2012], ["Ta", "2g", 0, 0, 0.4016], ["V", "1d", 0.5, 0.5, 0.5], ["Mo", "2h", 0.5, 0.5, 0.1009], ["Mo", "2h", 0.5, 0.5, 0.3031]]}}, "values": {"formation_energy_eV_per_atom": -0.159, "energy_above_hull_meV_per_atom": 29, "cohesive_energy_eV_per_atom": 6.86, "band_gap_eV": 0.0, "states_at_fermi_level_per_eV_per_atom": 0.75, "unenhanced_sommerfeld_coefficient_mJ_per_K2_per_mol_of_atoms": 1.77, "density_g_per_cm3": 13.41, "volume_Å3_per_atom": 16.59, "magnetic_order": "antiferromagnetic", "kind_of_order_is_decided_in_this_method": true, "net_moment_μB_per_formula_unit": 0.0, "formation_energy_with_spin_orbit_eV_per_atom": -0.166, "band_gap_with_spin_orbit_eV": 0.0, "states_at_fermi_level_with_spin_orbit_per_eV_per_atom": 0.75, "dimensions_of_bonding": 3, "is_polar": false, "nearest_neighbours_Å": {"Ta–Mo": 2.76, "Ta–V": 2.79}, "neighbours": {"Ta1": "8 Mo at 2.79 Å and 6 Ta (2 at 3.21 and 4 at 3.22 Å)", "Ta2": "8 Mo (4 at 2.78 and 4 at 2.80 Å) and 6 Ta (1 at 3.18, 1 at 3.21 and 4 at 3.22 Å)", "Ta3": "4 Mo at 2.76 Å, 4 V at 2.79 Å and 6 Ta (1 at 3.18 and 5 at 3.22 Å)", "V": "8 Ta at 2.79 Å, 2 Mo at 3.16 Å and 4 V at 3.22 Å", "Mo1": "8 Ta (4 at 2.78 and 4 at 2.79 Å) and 6 Mo (5 at 3.22 and 1 at 3.23 Å)", "Mo2": "8 Ta (4 at 2.76 and 4 at 2.80 Å), 1 V at 3.16 Å and 5 Mo (4 at 3.22 and 1 at 3.23 Å)"}, "lowest_mixture_of_other_formulas": [{"formula": "TaMo", "space_group": "Pm-3m", "share_of_atoms": 0.467, "formation_energy_eV_per_atom": -0.199, "structure_is_from": "OQMD"}, {"formula": "Ta3Mo2", "space_group": "R-3m", "share_of_atoms": 0.333, "formation_energy_eV_per_atom": -0.177, "structure_is_from": "Alexandria"}, {"formula": "Ta2V3Mo", "space_group": "R-3m", "share_of_atoms": 0.2, "formation_energy_eV_per_atom": -0.18, "structure_is_from": "Alexandria"}], "energy_above_that_mixture_meV_per_atom": 29}, "notes_on_the_results": {"notes": ["The relaxed crystal is itself among the listed phases, one from Alexandria."]}, "run_times": {"relaxation_and_ground_state": ["The learned potential PET-OMat, first guess at the structure, which DFT may not use (10 atoms): 14 s on 4 vCPUs (AMD EPYC).", "r²SCAN single point, 5 runs (10 atoms): from 12 s (256 k-points, light settings) to 52 s (512 k-points, spin-polarised) on 4 vCPUs (AMD EPYC), summing to 2.2 min.", "r²SCAN single point, 8 runs (spin-polarised): from 11 s (20 atoms, 128 k-points, light settings) to 37 s (40 atoms, 64 k-points, light settings) on 16 vCPUs (AMD EPYC), summing to 2.7 min.", "r²SCAN relaxation, 5 runs (spin-polarised): from 16 s (10 atoms, 256 k-points, 5 steps) to 46 s (20 atoms, 256 k-points, 4 steps) on 16 vCPUs (AMD EPYC), summing to 2.0 min.", "r²SCAN single point with band energies (20 atoms, 256 k-points, bands at 85 k-points, spin-polarised): 47 s on 16 vCPUs (AMD EPYC).", "r²SCAN single point with density of states (20 atoms, 98 k-points, 784-point k-mesh for the density of states, spin-polarised): 37 s on 16 vCPUs (AMD EPYC).", "r²SCAN+SOC single point with density of states (20 atoms, 98 k-points, 784-point k-mesh for the density of states): 2.1 min on 16 vCPUs (AMD EPYC).", "Together these used 2.3 vCPU-hours."]}}